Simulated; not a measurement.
{"material": "amorphous SiO₂/largely crystalline HfO₂ with an oxide layer of 50% Mg and 50% Sr", "family": "dipole layers between amorphous silica and largely crystalline hafnia", "design": {"dopant": "Mg", "codopant": "Sr", "share": 50}, "added_cations_1e14_per_cm2": {"Mg": 3.63, "Sr": 3.63}, "method": "Learned potentials made this structure. NEP89 quenched the two films, and PET-MAD relaxed them, and then, with every mass set to 25 u, melted the middle of the stack at 5000 K, held it at 3200 K for 4.5 ps, cooled it to 1400 K in 9 ps and then to 100 K, and relaxed it. r²SCAN at 500 eV (PAW, Γ point, dipole correction) then relaxed it for up to 12 steps, towards 0.12 eV/Å. Atoms tagged 0 stayed where the potentials put them, and those tagged 2 moved as one body. The undoped stacks' and crystalline oxides' values were calculated beforehand in the DFT code, with the same PAW files. A threshold shift is the vacuum step of a blank, which is the same stack with a layer of HfO₂, less this stack's.", "check_against_measurements": "This method missed its check: for six elements, differences between mean shifts were 0.32 V off, where 0.25 was allowed and predicting no change gives 0.44. That supports a large change's direction, and not its size. The other quantities are unchecked. Measured with Sr alone, in other stacks: the most negative of five caps of unknown dose (Kirsch et al., Applied Physics Letters, 2008), whose shifts were 0.25 to 0.6 V in size (Sivasubramani et al., VLSI Symposium 2007).", "limits": "There is no silicon channel, gate metal or fixed charge, and the layer was put at the interface by hand. The potentials have no explicit long-range electrostatics. PET-MAD's energies favour large dipoles more than r²SCAN's do, so it probably exaggerates differences between layers. The slab's free faces can set its gap. The melt's height is fixed by an assumed volume for each oxide, which the added thickness mostly repeats.", "note": "This is one small glass. Its step scatters from glass to glass by 0.6 to 1.2 V, depending on the layer, so only the mean of many is a prediction. A state's shares are as the DFT code divides it among the atoms, and another division would give other shares.", "zero_of_the_shifts": "The blank only adds HfO₂ to HfO₂, which should shift nothing, yet its vacuum step lies 0.26 ± 0.05 V from that of the stack with no layer, for an unknown cause. So the zero of these shifts is unsure by about that much, and those from the blank were mostly more negative than the measured ones.", "threshold_shift_of_all_cells_V": {"mean": -0.717, "standard_error": 0.08, "cells": 128, "mean_from_the_stack_with_no_layer": -0.452}, "r2SCAN": {"vacuum_step_hafnia_less_silica_eV": -1.052, "slab_gap_eV": 4.079, "highest_filled_state_shares": {"O": 0.95, "Si": 0.03, "Hf": 0.01, "Mg": 0.0, "Sr": 0.01}, "lowest_empty_state_shares": {"O": 0.61, "Si": 0.13, "Hf": 0.05, "Mg": 0.1, "Sr": 0.12}, "threshold_shift_V": 0.076, "largest_force_left_eV_per_angstrom": 0.111, "dopants": {"Mg": {"effective_coordination_number": 4.1, "oxygen_bond_angstrom": 2.005, "share_of_its_oxygens_on_Si": 0.54, "share_of_its_oxygens_on_Hf": 0.54}, "Sr": {"effective_coordination_number": 4.79, "oxygen_bond_angstrom": 2.542, "share_of_its_oxygens_on_Si": 0.32, "share_of_its_oxygens_on_Hf": 0.84}}, "Si_O_Si_bridges": 42, "oxygens_on_one_Si": 11, "O_O_bonds": 0}, "structure_from_the_learned_potentials": {"cell_angstrom": [10.5, 10.5, 29.0], "elements": "O O O O O O Si O Si Si Si O O O O O Si Si Si O O O O O O Si Si Si O O O Si O O O O Si O O O O Si O O O O Si Si O O Si Si O O Si O O O O O Si Si Si Si O O O Si O O O Si O O Hf O O Hf O Hf O O O Hf O Hf O O O O Hf O Hf Hf Hf Hf O O O O O O Hf O O O Hf O Hf O O O O Hf O O Hf Hf O O O Hf O O Hf O Hf O O O Hf Hf O O O Hf Hf O O O O Hf O O O O O Mg O Mg O Mg Sr O Sr O Mg Sr O Sr", "tags": "1011100110110100010100100110001000010111100100001000111100111110010101012111221222212211122121112112112221111211222212122112211221112212211122211111111111111111", "positions_angstrom": [[8.115, 2.662, 10.009], [5.072, 6.774, 6.636], [5.083, 6.5, 10.433], [8.292, 4.464, 12.1], [1.262, 1.1, 12.514], [7.881, 7.636, 6.299], [1.552, 8.604, 6.642], [5.209, 9.637, 11.504], [4.902, 5.115, 9.511], [4.148, 9.952, 6.474], [8.985, 10.313, 13.155], [4.674, 3.782, 10.401], [2.979, 3.093, 6.544], [3.956, 2.803, 12.671], [3.766, 5.393, 8.366], [9.77, 1.144, 8.731], [4.413, 2.364, 6.775], [4.104, 9.293, 12.743], [8.202, 1.289, 9.135], [6.465, 5.261, 9.007], [1.189, 4.68, 8.125], [5.832, 3.13, 6.467], [9.317, 1.393, 13.414], [2.469, 7.542, 7.506], [9.342, 5.638, 5.578], [1.5, 6.11, 11.554], [4.536, 2.37, 11.25], [9.357, 4.074, 6.025], [6.7, 7.83, 8.491], [0.802, 9.751, 7.505], [1.185, 6.533, 10.039], [0.252, 5.694, 8.986], [4.373, 0.968, 5.927], [9.897, 6.681, 7.986], [2.63, 5.498, 6.043], [7.656, 7.11, 10.886], [3.447, 0.871, 8.928], [0.431, 3.396, 13.883], [0.772, 10.039, 10.216], [4.082, 0.043, 13.801], [2.841, 5.55, 12.005], [7.42, 2.819, 6.747], [1.883, 1.278, 8.745], [5.534, 3.716, 14.866], [0.444, 3.66, 5.937], [4.423, 2.023, 8.363], [1.805, 4.212, 6.668], [0.62, 0.262, 8.744], [10.274, 9.535, 12.531], [3.784, 10.035, 8.067], [9.432, 7.019, 6.446], [6.34, 7.835, 6.913], [2.487, 9.266, 12.127], [9.694, 4.897, 9.912], [6.633, 6.778, 9.745], [0.263, 6.166, 12.519], [8.34, 2.939, 5.339], [7.462, 1.465, 7.68], [8.975, 6.813, 14.218], [3.69, 1.159, 10.518], [0.13, 2.251, 12.807], [8.998, 3.741, 10.853], [9.115, 8.083, 15.204], [3.541, 6.37, 7.091], [8.438, 3.956, 7.423], [7.341, 0.134, 9.896], [2.795, 9.296, 5.769], [6.478, 0.125, 11.301], [5.598, 9.187, 6.349], [8.658, 9.589, 14.574], [0.24, 7.899, 5.902], [1.155, 10.123, 11.795], [7.767, 3.076, 21.643], [5.976, 1.027, 15.831], [2.435, 6.39, 19.449], [3.901, 2.812, 17.922], [7.766, 10.077, 21.644], [3.928, 1.322, 22.14], [8.695, 10.258, 17.839], [1.263, 6.571, 23.235], [7.81, 1.324, 23.6], [10.295, 6.573, 21.842], [10.294, 3.073, 21.844], [7.661, 3.12, 19.456], [2.557, 4.822, 23.612], [1.263, 3.071, 23.236], [1.467, 4.501, 18.953], [3.762, 1.246, 20.038], [9.035, 4.786, 20.006], [7.81, 4.824, 23.599], [6.517, 3.071, 23.23], [3.368, 8.36, 19.97], [9.18, 4.822, 22.128], [2.788, 3.058, 19.535], [4.484, 1.998, 14.462], [7.476, 10.072, 19.577], [0.117, 1.322, 23.656], [0.279, 1.372, 16.38], [6.655, 2.889, 17.619], [5.37, 1.321, 23.661], [6.144, 6.917, 17.93], [8.787, 6.396, 18.007], [1.263, 10.071, 23.236], [0.116, 4.823, 23.658], [2.516, 6.575, 21.654], [6.14, 9.878, 17.91], [10.176, 4.964, 18.156], [6.502, 4.76, 19.511], [5.314, 1.372, 17.852], [10.293, 10.071, 21.845], [3.531, 6.817, 17.898], [8.944, 1.247, 20.002], [5.041, 10.072, 21.848], [6.517, 6.57, 23.229], [2.558, 1.325, 23.613], [5.37, 8.32, 23.661], [4.88, 8.326, 18.466], [9.18, 1.322, 22.128], [1.348, 1.59, 19.276], [2.515, 3.076, 21.653], [7.768, 6.575, 21.643], [7.394, 6.534, 19.5], [2.858, 2.082, 15.442], [2.558, 8.324, 23.61], [3.929, 8.321, 22.139], [8.859, 8.394, 19.838], [9.777, 8.274, 17.943], [5.37, 4.821, 23.661], [7.809, 8.323, 23.598], [9.261, 3.07, 18.059], [2.418, 10.263, 19.496], [10.166, 1.167, 18.227], [0.116, 8.32, 23.658], [5.041, 3.071, 21.848], [0.073, 8.266, 15.926], [6.517, 10.07, 23.23], [9.181, 8.321, 22.128], [10.286, 2.859, 11.365], [6.422, 1.349, 19.581], [6.238, 8.37, 19.99], [5.042, 6.571, 21.847], [3.928, 4.821, 22.14], [2.515, 10.078, 21.654], [3.713, 4.848, 20.033], [7.596, 10.207, 12.389], [3.589, 10.086, 17.863], [0.668, 6.911, 18.647], [8.779, 6.372, 12.212], [0.171, 4.696, 16.206], [1.132, 2.971, 15.68], [0.74, 9.738, 18.442], [10.459, 5.344, 14.341], [4.977, 5.627, 12.902], [4.429, 7.886, 13.385], [5.109, 4.863, 17.348], [8.107, 8.169, 16.454], [7.26, 9.93, 16.289], [2.02, 10.199, 15.784], [5.988, 1.665, 11.564], [7.711, 2.852, 15.455]]}, "structure_after_r2SCAN": {"cell_angstrom": [10.5, 10.5, 29.0], "elements": "O O O O O O Si O Si Si Si O O O O O Si Si Si O O O O O O Si Si Si O O O Si O O O O Si O O O O Si O O O O Si Si O O Si Si O O Si O O O O O Si Si Si Si O O O Si O O O Si O O Hf O O Hf O Hf O O O Hf O Hf O O O O Hf O Hf Hf Hf Hf O O O O O O Hf O O O Hf O Hf O O O O Hf O O Hf Hf O O O Hf O O Hf O Hf O O O Hf Hf O O O Hf Hf O O O O Hf O O O O O Mg O Mg O Mg Sr O Sr O Mg Sr O Sr", "tags": "1011100110110100010100100110001000010111100100001000111100111110010101012111221222212211122121112112112221111211222212122112211221112212211122211111111111111111", "positions_angstrom": [[8.111, 2.65, 10.011], [5.072, 6.774, 6.636], [5.156, 6.437, 10.431], [8.44, 4.363, 12.134], [1.386, 0.959, 12.397], [7.881, 7.636, 6.299], [1.552, 8.604, 6.642], [5.312, 9.492, 11.411], [4.928, 5.079, 9.487], [4.148, 9.952, 6.474], [9.098, 10.175, 13.078], [4.778, 3.713, 10.357], [2.979, 3.093, 6.544], [4.069, 2.756, 12.642], [3.766, 5.393, 8.366], [9.77, 1.144, 8.731], [4.413, 2.364, 6.775], [4.187, 9.137, 12.626], [8.202, 1.289, 9.135], [6.466, 5.242, 8.911], [1.189, 4.68, 8.125], [5.832, 3.13, 6.467], [9.465, 1.247, 13.325], [2.469, 7.542, 7.506], [9.342, 5.638, 5.578], [1.611, 6.023, 11.474], [4.612, 2.307, 11.216], [9.357, 4.074, 6.025], [6.7, 7.83, 8.491], [0.802, 9.751, 7.505], [1.195, 6.543, 10.013], [0.252, 5.694, 8.986], [4.373, 0.968, 5.927], [9.897, 6.681, 7.986], [2.63, 5.498, 6.043], [7.758, 7.002, 10.793], [3.447, 0.871, 8.928], [0.613, 3.243, 13.74], [0.803, 9.954, 10.152], [4.171, -0.11, 13.666], [2.965, 5.404, 11.788], [7.42, 2.819, 6.747], [1.883, 1.278, 8.745], [5.64, 3.524, 14.831], [0.444, 3.66, 5.937], [4.423, 2.023, 8.363], [1.805, 4.212, 6.668], [0.62, 0.262, 8.744], [10.386, 9.384, 12.462], [3.784, 10.035, 8.067], [9.432, 7.019, 6.446], [6.34, 7.835, 6.913], [2.587, 9.119, 11.982], [9.74, 4.856, 9.924], [6.672, 6.724, 9.7], [0.415, 6.048, 12.483], [8.34, 2.939, 5.339], [7.462, 1.465, 7.68], [9.03, 6.662, 14.06], [3.732, 1.105, 10.509], [0.257, 2.107, 12.686], [9.08, 3.66, 10.845], [9.2, 7.899, 15.063], [3.541, 6.37, 7.091], [8.438, 3.956, 7.423], [7.396, 0.077, 9.851], [2.795, 9.296, 5.769], [6.552, 0.017, 11.257], [5.598, 9.187, 6.349], [8.771, 9.436, 14.484], [0.24, 7.899, 5.902], [1.248, 9.981, 11.71], [7.803, 2.773, 21.468], [6.039, 0.796, 15.709], [2.491, 6.094, 19.268], [3.934, 2.515, 17.762], [7.802, 9.774, 21.469], [3.964, 1.019, 21.965], [8.748, 9.994, 17.679], [1.299, 6.268, 23.06], [7.846, 1.021, 23.425], [10.331, 6.27, 21.666], [10.33, 2.77, 21.668], [7.706, 2.822, 19.305], [2.593, 4.519, 23.436], [1.299, 2.768, 23.061], [1.537, 4.205, 18.713], [3.817, 0.944, 19.849], [9.094, 4.479, 19.832], [7.846, 4.52, 23.423], [6.553, 2.768, 23.055], [3.424, 8.059, 19.789], [9.216, 4.519, 21.953], [2.817, 2.766, 19.362], [4.594, 1.822, 14.388], [7.525, 9.78, 19.411], [0.153, 1.018, 23.481], [0.36, 1.125, 16.23], [6.675, 2.602, 17.516], [5.406, 1.018, 23.486], [6.203, 6.628, 17.745], [8.832, 6.111, 17.829], [1.299, 9.768, 23.061], [0.152, 4.52, 23.482], [2.552, 6.272, 21.479], [6.187, 9.593, 17.748], [10.213, 4.678, 18.014], [6.56, 4.477, 19.371], [5.342, 1.078, 17.747], [10.329, 9.768, 21.67], [3.571, 6.528, 17.716], [8.997, 0.956, 19.834], [5.077, 9.768, 21.673], [6.553, 6.267, 23.054], [2.594, 1.022, 23.438], [5.406, 8.017, 23.486], [4.938, 8.028, 18.285], [9.216, 1.019, 21.953], [1.39, 1.29, 19.135], [2.551, 2.773, 21.478], [7.804, 6.272, 21.468], [7.437, 6.248, 19.322], [2.941, 1.871, 15.311], [2.594, 8.021, 23.435], [3.965, 8.018, 21.964], [8.906, 8.104, 19.663], [9.843, 7.987, 17.794], [5.406, 4.518, 23.486], [7.845, 8.02, 23.423], [9.286, 2.773, 17.877], [2.47, 9.966, 19.327], [10.222, 0.883, 18.068], [0.152, 8.017, 23.483], [5.077, 2.768, 21.673], [0.16, 8.031, 15.781], [6.553, 9.767, 23.055], [9.217, 8.018, 21.953], [10.356, 2.713, 11.255], [6.469, 1.044, 19.449], [6.276, 8.072, 19.818], [5.078, 6.268, 21.672], [3.964, 4.518, 21.965], [2.551, 9.774, 21.479], [3.748, 4.549, 19.858], [7.695, 10.117, 12.328], [3.632, 9.809, 17.683], [0.707, 6.612, 18.503], [8.915, 6.28, 12.093], [0.134, 4.427, 16.048], [1.206, 2.745, 15.558], [0.789, 9.454, 18.278], [10.475, 5.131, 14.214], [5.046, 5.428, 12.882], [4.472, 7.728, 13.282], [5.138, 4.564, 17.204], [8.179, 7.936, 16.297], [7.323, 9.7, 16.143], [2.106, 9.97, 15.628], [6.038, 1.546, 11.54], [7.842, 2.667, 15.448]]}, "run_times": ["melt and quench of 2 cells with the learned potential PET-MAD, 64 runs (160 atoms): 1,977 to 6,755 s each on 4 vCPUs (AMD EPYC, Intel Xeon).", "r²SCAN relaxation, 128 runs (160 atoms): 87 to 1,146 s each on 16 vCPUs (AMD EPYC, Intel Xeon).", "HSE06 single point, 4 runs (160 atoms): 406 to 487 s each on 16 vCPUs (AMD EPYC)."]}